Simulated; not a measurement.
{"formula": "Cu2ZnSnS4", "space_group": "I-4", "property": "quasiparticle band gap", "method": {"name": "G₀W₀ from r²SCAN with the DFT code's correction for the incomplete basis, without phonons or spin–orbit coupling, but for the values that name the coupling", "program": "The DFT code, with the basis correction from", "known_error": "In our tests on 40 compounds of Cu, G₀W₀ from r²SCAN with the basis correction and the self-energy's diagonal alone missed 26 measured band gaps by 0.3 eV on average (by 14% in the median) and by 0.8 at worst, and was too wide in 6 and too narrow in 20. It lay from 0.19 eV below to 0.78 eV above the 14 measured optical gaps, which excitons can lower, and differed from them by 7% in the median. Spin–orbit coupling was included in those tests."}, "notes": ["For the gap with spin–orbit coupling, each band edge is moved as the coupling moves it in r²SCAN."], "values": {"band_gap_eV": 1.19, "gap_type": "direct", "valence_top_at": "Γ", "conduction_bottom_at": "Γ", "least_direct_gap_eV": 1.19, "numerical_error_eV": 0.26, "quasiparticle_weight_at_valence_top": 0.67, "quasiparticle_weight_at_conduction_bottom": 0.73, "gap_between_the_same_states_in_r²SCAN_eV": 0.48, "gap_between_the_same_states_with_bare_exchange_eV": 9.1, "band_gap_with_spin_orbit_eV": 1.18, "least_direct_gap_with_spin_orbit_eV": 1.18}, "structure": {"cell": {"a": 5.414, "c": 10.821}, "sites": [["Cu", "2a", 0, 0, 0], ["Cu", "2c", 0, 0.5, 0.25], ["Zn", "2b", 0, 0, 0.5], ["Sn", "2d", 0, 0.5, 0.75], ["S", "8g", 0.2423, 0.2642, 0.3791]], "relaxed_in": "r²SCAN", "starting_structure": "a measured one from the Crystallography Open Database"}, "ground_state": {"method": "r²SCAN", "program": "dft", "energy_above_hull_meV_per_atom": 2, "band_gap_eV": 0.48, "band_gap_with_spin_orbit_eV": 0.47, "magnetic_order": "none"}, "notes_on_the_results": {"notes": ["On 75 k-points, with the screening and the empty bands cut off at 100 eV, G₀W₀'s gap is an unconverged 0.75 eV between the final edge states. Extrapolating the mesh, from 32 and 75 points, changes that by +0.07 eV. The DFT code's own correction for the incomplete basis, taken from two further runs on that finer mesh, one without it and one with it and with the program's own choice of bands and screening cutoff, changes it by +0.36 eV. The numerical error is about ±0.26 eV, mostly from the basis. The basis's share of that error isn't measured for this crystal, but is taken as 40% of the correction, and at least 0.25 eV.", "The compact d levels of Cu and Zn converge very slowly with the basis in GW, so where they form a band edge, the gap rests on the DFT code's correction for that basis, and may be off by a few tenths of an eV. Its accuracy isn't established for Zn, where the error may be larger.", "Spin–orbit coupling changes r²SCAN's gap by under 0.02 eV.", "As is usual, this G₀W₀ takes only the self-energy's diagonal, and linearises the quasiparticle equation. The weights Z are from the runs without the basis correction.", "The DFT code gives the quasiparticle levels and their correction for the basis, and our own scripts extrapolate them in k-points and interpolate them onto a denser mesh of k-points."]}, "run_times": {"this_property": ["G₀W₀@r²SCAN quasiparticle energies with their ground state (8 atoms, 32 k-points, 404 bands, 100 eV screening cutoff): 2.0 min on 4 vCPUs (AMD EPYC).", "G₀W₀@r²SCAN quasiparticle energies with their ground state (8 atoms, 75 k-points, 404 bands, 100 eV screening cutoff): 4.7 min on 16 vCPUs (AMD EPYC).", "r²SCAN single point with band energies (8 atoms, 128 k-points, bands at 12 k-points): 20 s on 4 vCPUs (Intel Xeon).", "G₀W₀@r²SCAN quasiparticle energies without the basis correction, with their ground state (8 atoms, 75 k-points, 404 bands, 100 eV screening cutoff): 57 s on 4 vCPUs (Intel Xeon).", "G₀W₀@r²SCAN quasiparticle energies with the basis correction, with their ground state (8 atoms, 75 k-points, 255 bands, 100 eV screening cutoff): 65 s on 4 vCPUs (Intel Xeon).", "r²SCAN+SOC single point with band energies (8 atoms, 5×5×5 k-mesh, with a search for the band edges): 29 s on 16 vCPUs (AMD EPYC).", "Together these used 1.7 vCPU-hours."]}}